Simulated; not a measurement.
{"formula": "Co6GeB2", "space_group": "Immm", "property": "magnetic ground state among collinear orders", "method": {"name": "r²SCAN", "program": "dft", "known_error": "On metals of V to Ni other than oxides and halides in our tests, it told rightly whether a magnet has a net moment or is an antiferromagnet in 82 of 96, made strong magnets' net moments 14% too large on average, and gave moments to 13 of 22 that have no magnetic order. Its competing phases and elements may have used any of our builds. Put on one zero, their energies agreed within 0.13 meV per atom in nine of ten, but about one magnetic run in fifty ended in another state."}, "notes": ["The moments are spins alone, and a site's is that within a sphere whose radius is about 0.4 of its atom's shortest bond.", "A label such as Co1 counts that element's sites, in the structure's order.", "Moments that are too large can reverse the polarisation's sign, as they do in iron.", "r²SCAN puts the magnetic metals Cr, Fe and Co too low in energy beside many of their compounds, so one that has been made can seem unstable, most of all where that element is among its competing phases.", "In our tests r²SCAN made most magnetic metals' net moments too large, a few by over half. A weak moment can be several times too large, and even a large one may not be real."], "caution": "Some of these results are doubtful; see the notes after them.", "structure": {"cell": {"a": 6.674, "b": 6.845, "c": 7.577}, "sites": [["Co", "8l", 0, 0.2045, 0.239], ["Co", "8m", 0.304, 0, 0.318], ["Co", "8n", 0.2944, 0.19, 0], ["Ge", "2a", 0, 0, 0], ["Ge", "2c", 0.5, 0.5, 0], ["B", "4g", 0, 0.3555, 0], ["B", "4j", 0.5, 0, 0.1175]], "relaxed_in": "r²SCAN", "starting_structure": "a calculated one from the Alexandria database"}, "values": {"magnetic_order": "ferromagnetic", "kind_of_order_is_decided_in_this_method": true, "net_moment_μB_per_formula_unit": 7.25, "magnetisation_T": 0.98, "site_moments_μB": {"Co1": 1.36, "Co2": 1.33, "Co3": 1.19, "Ge1": -0.06, "B1": -0.05, "B2": -0.04}, "spin_polarisation_at_fermi_level_percent": -41, "list_of_orders": [{"order": "parallel spins", "energy_meV_per_magnetic_atom": 0}, {"order": "spins opposed in none of the Co1–Co2 pairs at 2.45 Å and all of the Co2–Co2 pairs at 2.76 Å (1.5 μB on only 2/3 of the Co)", "energy_meV_per_magnetic_atom": 21}, {"order": "spins opposed in all of the Co1–Co2 pairs at 2.45 Å, none of the Co3–Co3 pairs at 2.60 Å, all of the Co2–Co3 pairs at 2.74 Å and none of the Co2–Co2 pairs at 2.76 Å", "energy_meV_per_magnetic_atom": 69}]}, "ground_state": {"method": "r²SCAN", "program": "dft", "energy_above_hull_meV_per_atom": 64}, "notes_on_the_results": {"notes": ["By their coarse meshes of k-points, the list's energies can be several meV off.", "The polarisation is averaged over about 0.1 eV, and is negative since it favours the minority spin.", "This is the lowest state found from 21 collinear starts. The list's distances and energies, per Co, are from rougher runs with fewer k-points, on the structure relaxed from parallel spins. With the two compared states relaxed and with the full k-points, the best other state lies 14.1 meV per Co higher. The list leaves out further states, from +79 up."]}}